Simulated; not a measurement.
{"formula": "K2PbMnCl6", "space_group": "C2/m", "property": "effective masses", "method": {"name": "r²SCAN+U+rVV10 without spin–orbit coupling or phonons, as the bare bands' conductivity masses, averaged over each edge's carriers at 300 K", "program": "The DFT code and BoltzTraP2 26.3.1", "known_error": "We have no test on magnets, whose masses depend strongly on the functional and the U."}, "notes": ["A carrier's mass is the harmonic mean over directions.", "The distance to the next band is the least at one k-point, among the states within 0.1 eV of the edge.", "Spin–orbit coupling on its heavy atoms can change the masses markedly.", "The moments are held in their order, which a real crystal may have lost at 300 K. Another order, even of nearly the same energy, can halve or double a heavy mass.", "These masses can depend strongly on the U, and with the same U two codes differed by a quarter in one of our tests. Real carriers in such a crystal may hop as small polarons, which are left out.", "The remaining notes are on the crystal's structure and ground state.", "In our tests on five chlorides and bromides, the gap in r²SCAN with a U was up to 1.5 eV too narrow.", "With spin–orbit coupling a gap in r²SCAN+U+rVV10 is usually too narrow, so it needn't be nearer the real one than the gap without.", "r²SCAN+U+rVV10 can choose the wrong magnetic order, or give one to a crystal that really has none."], "structure": {"cell": {"a": 12.497, "b": 7.33, "c": 7.462, "beta": 124.44}, "sites": [["K", "4i", 0.2441, 0, 0.7254], ["Pb", "2a", 0, 0, 0], ["Mn", "2d", 0, 0.5, 0.5], ["Cl", "4i", 0.2689, 0, 0.1613], ["Cl", "8j", 0.0605, 0.2602, 0.3287]], "relaxed_in": "r²SCAN+U+rVV10 (U = 1.7 eV on Mn)", "starting_structure": "a calculated one from the Alexandria database"}, "values": {"electron_mass_mₑ": 1.2, "electron_masses_by_direction_mₑ": {"at 7° from c": 0.85, "along b": 0.93, "at 7° from the normal to the bc plane": 3.9}, "electron_density_of_states_mass_mₑ": 2.8, "effective_density_of_conduction_states_at_300_K_per_cm3": 1.2e+20, "distance_to_the_next_conduction_band_of_its_spin_eV": 0.17, "hole_mass_mₑ": 2.4, "hole_masses_by_direction_mₑ": {"along b": 1.6, "along a": 2.0, "normal to the ab plane": 9.6}, "hole_density_of_states_mass_mₑ": 3.6, "effective_density_of_valence_states_at_300_K_per_cm3": 1.7e+20, "distance_to_the_next_valence_band_of_its_spin_eV": 0.18}, "ground_state": {"method": "r²SCAN+U+rVV10", "program": "dft", "energy_above_hull_meV_per_atom": 42, "magnetic_order": "antiferromagnetic"}, "notes_on_the_results": {"notes": ["The magnetic cell is twice as large as the crystal's primitive cell. That folds the bands, so the next band can be the same one, brought from another wavevector."]}, "run_times": {"this_property": ["r²SCAN+U+rVV10 single point with band energies, 6 runs (20 atoms, 72 k-points, spin-polarised): from 18 s (bands at 32 k-points) to 1.7 min (bands at 220 k-points) on 16 vCPUs, summing to 6.8 min.", "BoltzTraP2, band interpolation and Boltzmann transport (20 atoms, 12 bands, 512 irreducible k-points): 22 s on 4 vCPUs (Intel Xeon).", "Together these used 1.8 vCPU-hours."]}}